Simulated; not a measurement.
{"formula": "BaNd2Ti3O10", "space_group": "P2_1/m", "property": "relaxed structure and ground state", "method": {"name": "LDA", "program": "our DFT code", "in_general": "The crystal is relaxed with density functional theory in our DFT code, a plane-wave PAW code, using LDA, the local density approximation, with spin. DFT starts from a learned potential's guess (PET-MAD or PET-OMat) where that lies near the starting structure, and from the starting structure too where the guess goes far. A few collinear magnetic orders are tried wherever a moment survives, and the relaxation keeps the starting symmetry unless such an order lowers it. All this is at 0 K, for perfectly ordered crystals, without zero-point energy, spin–orbit coupling, a Hubbard U or long-range dispersion forces.", "caveats": ["Holding 4f in the core can leave false steps in formation energy against La and Lu, which keep it in the valence. We haven't measured them in LDA. A frozen 4f shell overstates the lanthanides' contraction. In our r²SCAN tests against measured cells, insulators' volumes were typically 2% too large with Pr or Nd and 1 to 2% too small with Dy to Tm, against 0.5% too large with Y, La or Lu.", "Its PAW files were made for PBE, and in tests two programs' LDA formation energies typically differed by 0.01 eV per atom, and by 0.02 in oxides.", "Our PAW files hold the 4f electrons of Nd in the core, as those of a trivalent ion, so its 4f moments and levels are left out unless a method treats that shell by name."]}, "notes": ["Nd is calculated as trivalent, with its 4f electrons held in the core, so their moment and levels are left out. Its PAW file is pslibrary's, regenerated by Quantum ESPRESSO 7.5's atomic code with an added f projector that was set by agreement with VASP.", "Holding 4f in the core can leave false steps in formation energy against La and Lu, which keep it in the valence. We haven't measured them in LDA. A frozen 4f shell overstates the lanthanides' contraction. In our r²SCAN tests against measured cells, insulators' volumes were typically 2% too large with Pr or Nd and 1 to 2% too small with Dy to Tm, against 0.5% too large with Y, La or Lu."], "values": {"volume_Å3_per_atom": 12.52, "density_g_per_cm3": 6.05, "formation_energy_eV_per_atom": -3.597, "band_gap_eV": 2.44, "magnetic_order_without_4f_moments": "none"}, "structure": {"cell": {"a": 7.598, "b": 7.509, "c": 14.162, "beta": 97.53}, "sites": [["Ba", "2e", 0.134, 0.25, 0.5143], ["Ba", "2e", 0.6308, 0.25, 0.5433], ["Nd", "2e", 0.2216, 0.25, 0.8501], ["Nd", "2e", 0.2871, 0.25, 0.1518], ["Nd", "2e", 0.7007, 0.25, 0.8476], ["Nd", "2e", 0.795, 0.25, 0.1488], ["Ti", "2a", 0, 0, 0], ["Ti", "2b", 0.5, 0, 0], ["Ti", "4f", 0.0714, 0.5022, 0.2914], ["Ti", "4f", 0.4224, 0.5026, 0.7056], ["O", "2e", 0.0838, 0.25, 0.2876], ["O", "2e", 0.4187, 0.25, 0.7268], ["O", "2e", 0.5612, 0.25, 0.2561], ["O", "2e", 0.5663, 0.25, 1.0138], ["O", "2e", 0.9332, 0.25, 0.9796], ["O", "2e", 0.9433, 0.25, 0.7553], ["O", "4f", 0.0386, 0.0444, 0.133], ["O", "4f", 0.0925, 0.5447, 0.4136], ["O", "4f", 0.1845, 0.5062, 0.7428], ["O", "4f", 0.2488, 0.0632, 0.9961], ["O", "4f", 0.3187, 0.5116, 0.2677], ["O", "4f", 0.3866, 0.0063, 0.5816], ["O", "4f", 0.4759, 0.4757, 0.8666]], "relaxed_in": "LDA", "starting_structure": "a calculated one from the Materials Project", "before_relaxation": {"space_group": "P2_1/m", "cell": {"a": 7.785, "b": 7.676, "c": 14.544, "beta": 97.55}, "sites": [["Ba", "2e", 0.1287, 0.25, 0.5058], ["Ba", "2e", 0.6348, 0.25, 0.5336], ["Nd", "2e", 0.215, 0.25, 0.8518], ["Nd", "2e", 0.2931, 0.25, 0.1675], ["Nd", "2e", 0.7051, 0.25, 0.844], ["Nd", "2e", 0.7847, 0.25, 0.1351], ["Ti", "2a", 0, 0, 0], ["Ti", "2b", 0.5, 0, 0], ["Ti", "4f", 0.0672, 0.5019, 0.2904], ["Ti", "4f", 0.4213, 0.5004, 0.7055], ["O", "2e", 0.0934, 0.25, 0.2939], ["O", "2e", 0.4216, 0.25, 0.7476], ["O", "2e", 0.5551, 0.25, 0.286], ["O", "2e", 0.5552, 0.25, 0.9846], ["O", "2e", 0.9364, 0.25, 0.9782], ["O", "2e", 0.9505, 0.25, 0.7567], ["O", "4f", 0.0526, 0.048, 0.1316], ["O", "4f", 0.0849, 0.5487, 0.4103], ["O", "4f", 0.1874, 0.5154, 0.7486], ["O", "4f", 0.2447, 0.0459, 0.98], ["O", "4f", 0.3189, 0.5212, 0.2726], ["O", "4f", 0.382, 0.0331, 0.5838], ["O", "4f", 0.4913, 0.5337, 0.8681]]}}, "notes_on_the_results": {"notes": ["Relaxed BaNd₂Ti₃O₁₀: space group P2_1/m, 64 atoms in the primitive cell, 12.52 Å³ per atom, 6.05 g/cm³", "Neighbours: Ba1 has 7 O (6 at 2.62 to 2.73 and 1 at 3.18 Å) [1 more O at 3.47 Å]. Ba2 has 9 O (6 at 2.61 to 2.71 and 3 at 3.20 to 3.23 Å) [1 more O at 3.58 Å]. Nd1 has 11 O (8 at 2.35 to 2.56 and 3 at 3.00 to 3.04 Å) [1 more O at 3.26 Å]. Nd2 has 11 O at 2.39 to 3.07 Å [1 more O at 3.38 Å]. Nd3 and Nd4 have 10 O at 2.38 to 2.96 Å [more O from 3.11 Å]. Ti1 and Ti2 have 6 O at 1.88 to 1.96 Å [TiO₆ octahedron]. Ti3 and Ti4 have 6 O (5 at 1.74 to 1.97 and 1 at 2.25 to 2.27 Å) [TiO₆ octahedron, uneven bonds, angles 76 to 108°]. O1 and O11 have 2 Ti at 1.90 to 1.96 Å (158 to 173° apart), 2 Nd at 2.41 to 2.75 Å and 1 Ba at 3.18 to 3.20 Å. O2, O3, O6, O9 and O10 have 2 Ti at 1.92 to 1.97 Å (141 to 162° apart) and 2 Nd at 2.35 to 2.60 Å. O4 has 2 Ti at 1.95 Å (149° apart) and 3 Nd (1 at 2.41, 1 at 2.68 and 1 at 3.07 Å). O5 has 2 Ti at 1.96 Å (147° apart) and 3 Nd (1 at 2.40, 1 at 2.74 and 1 at 3.04 Å). O7 has 2 Ti at 1.90 and 2.25 Å and 4 Nd (2 at 2.43 to 2.44 and 2 at 2.96 to 3.00 Å). O8 and O12 have 1 Ti at 1.74 to 1.75 Å and 3 Ba at 2.61 to 2.73 Å. O13 has 2 Ti at 1.88 and 2.27 Å and 4 Nd at 2.45 to 2.90 Å. The shortest Nd–Ti distance is 3.31 Å, Ba–Ti 3.51 Å, Nd–Nd 3.65 Å, Ti–Ti 3.72 Å and Ba–Ba 3.74 Å.", "DFT ends in this structure from a learned potential's guess, which lay near the starting structure.", "Formation energy: −3.597 eV per atom, from bcc Ba (space group Im-3m), double hcp Nd (space group P6_3/mmc), ω-Ti (space group P6/mmm; LDA puts this form 24 meV per atom lower than hcp Ti) and O₂ molecules.", "Magnetism: no moments survive from a start with parallel spins. Nd's 4f moment is left out, since its 4f electrons are held in the core.", "Band gap (LDA): 2.44 eV. Whether it is direct is left open, since the calculated cell is nearly 2 copies of a smaller one, whose bands it folds together."]}, "run_times": {"this_calculation": ["The learned potential PET-OMat, first guess at the structure, which DFT may not use (64 atoms): 10 s on 4 vCPUs (Intel Xeon).", "Our DFT code, LDA single point, 2 runs (64 atoms): 24 s (48 k-points) and 47 s (12 k-points, spin-polarised) on 16 vCPUs.", "Our DFT code, LDA relaxation (64 atoms, 12 k-points, 17 steps): 3.2 min on 16 vCPUs (AMD EPYC).", "Our DFT code, LDA single point with band energies, 2 runs (64 atoms, 12 k-points): 34 s (bands at 10 k-points) and 94 s (bands at 60 k-points) on 16 vCPUs (Intel Xeon).", "Together these used 1.8 vCPU-hours."]}}